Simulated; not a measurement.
{"formula": "As2SeS2", "space_group": "P2_1/c", "property": "point defect", "of": {"defect": "interstitial H"}, "method": {"name": "r²SCAN+rVV10 supercell at one k-point, searched from several starting structures in PBEsol, corrected for its size, and set against HSE06's band edges", "program": "VASP 6.6.1, with our DFT code for the band edges and the permittivity, and pydefect 0.10.1 for the correction", "known_error": "Hydrogen's levels were 0.07 eV from measured ones on average in eight semiconductors; formation energies were 0.5 eV off for Schottky and Frenkel pairs, nearly all in halides, and a like calculation of neutral oxygen vacancies was 0.8 eV off."}, "notes": ["Charges from +1 to −1 were calculated, in a supercell of 60 atoms whose images lie 9.5 Å apart. There, at one mean-value k-point, away from Γ, VASP relaxed 13 defect structures with PBEsol, and then, with r²SCAN+rVV10, the best at each charge that the defect held. A relaxation stops, often at its first step in the second functional, once it is predicted to gain under 4 meV more in the first or 8 meV in the second, and that gain is counted. One that runs out of steps may have up to 50 meV left. The size correction (after Kumagai and Oba) uses a static permittivity of 7.8 to 15.4 by axis.", "H₂ is taken as no richer than at 1000 K and 1 bar, and all else is at 0 K. Steam and hydrogen's other gaseous compounds are counted only as solids at 0 K, so in a crystal that hydrogen reduces easily the true formation energy is higher.", "Only its likeliest places were calculated, so a lower one may have been missed. Only the nearest neighbours are listed, so longer bonds may be left out.", "The remaining notes are on the crystal's structure and ground state.", "The gap in r²SCAN+rVV10 is typically 20 to 30% too narrow, by our tests."], "caution": "The crystal's structure or ground state is in some doubt; see the notes after the results.", "values": {"host_band_gap_eV": 1.79, "stable_charges": [1, -1], "transition_levels": [{"charges": "+1/-1", "above_valence_band_eV": 1.34, "below_conduction_band_eV": 0.45}], "formation_energy_with_fermi_level_at_valence_band_top_eV": {"+1": 0.08, "-1": 2.76}, "formation_energy_with_fermi_level_in_mid_gap_eV": 0.98, "growth_for_these_energies": {"favours_the_defect": "most", "chemical_potentials_from_elements_at_0_K_eV": {"H": -0.71}, "in_equilibrium_with": ["H₂ gas at 1000 K and 1 bar"]}}, "structure": {"cell": {"a": 4.483, "b": 9.458, "c": 11.921, "beta": 107.48}, "sites": [["As", "4e", 0.053, 0.1288, 0.2785], ["As", "4e", 0.2881, 0.673, 0.9833], ["Se", "4e", 0.1802, 0.0825, 0.6633], ["S", "4e", 0.0602, 0.7044, 0.5987], ["S", "4e", 0.3688, 0.6313, 0.3831]], "relaxed_in": "r²SCAN+rVV10", "starting_structure": "a calculated one from the Alexandria database"}, "ground_state": {"method": "r²SCAN+rVV10", "program": "our DFT code", "energy_above_hull_meV_per_atom": 20, "magnetic_order": "none"}, "notes_on_the_results": {"notes": ["Aligned by the mean electrostatic potential, HSE06's valence-band top lies 0.31 eV below r²SCAN+rVV10's, and its conduction-band bottom 0.25 eV above r²SCAN+rVV10's, whose gap is 1.23 eV with the supercell's settings. Unless it is said below, a deep level stays put while those edges move, so its depth changes by that edge's shift.", "The level (+1/−1) takes more than one electron at once (negative U), and there the charge 0 lies 0.39 eV higher by a hydrogen-like estimate.", "At a charge of +1, it has 1 S at 1.37 Å. At a charge of −1, it has 1 As at 1.55 Å.", "The remaining notes are on the crystal's structure and ground state.", "The crystal lies 20 meV per atom above another structure of this formula, one from our own calculations in space group P2_1/c too but with its atoms arranged differently."]}, "run_times": {"this_property": ["Our DFT code, r²SCAN single point, 2 runs (20 atoms): 12 s (20 k-points) and 32 s (84 k-points) on 4 vCPUs (Intel Xeon 6975P-C).", "Our DFT code, r²SCAN single point with band energies, 2 runs (20 atoms, 20 k-points): 24 s (bands at 19 k-points) and 32 s (bands at 63 k-points) on 4 vCPUs.", "Our DFT code, r²SCAN single point with band energies (20 atoms, 48 k-points, bands at 4 k-points): 7 s on 16 vCPUs (AMD EPYC).", "Our DFT code, HSE06 single point with band energies (20 atoms, 45 k-points, bands at 2 k-points): 4.6 min on 32 vCPUs (AMD EPYC).", "Our DFT code, r²SCAN DFPT Γ-point phonons, permittivity and Born charges with their ground state (20 atoms, 48 k-points, further k-points of its own for the field's response): 8 s on one H100 GPU.", "pydefect, finite-size charge corrections, 13 runs: 2 to 3 s each on 4 vCPUs (AMD EPYC), summing to 33 s.", "Its runs, timed or not, include those on the perfect crystal, and any on an element, but not those behind its hull of competing phases."]}}